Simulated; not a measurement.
{"formula": "PbZrF6", "space_group": "Fm-3m", "property": "relaxed structure and formation energy", "method": {"name": "r²SCAN", "program": "dft", "known_error": "On oxides and halides in our tests, it missed measured formation enthalpies by 0.07 eV per atom and volumes by 1% on average. Its competing phases and elements may have used any of our builds. Put on one zero, their energies agreed within 0.13 meV per atom in nine of ten, but about one magnetic run in fifty ended in another state."}, "notes": ["A learned potential took the relaxation's first steps, and DFT finished it. No distortion of lower symmetry was looked for, except any that an order of spins or orbitals brings, so the crystal may be unstable against one.", "The values with spin–orbit coupling rest on a further run, with no atom moved. All the others leave it out. In our tests on four compounds of Pb, formation energies lay 0.12 eV per atom below measured enthalpies on average without the coupling, and 0.03 below with it.", "The hull is built from a list of measured and predicted phases of these elements, in the same method. Most of those were relaxed by a learned potential and then loosely by DFT, which in a few left the potential's cell as it was.", "In our tests the cohesive energies of 22 transition metals missed by 0.4 eV per atom on average, and a compound carries its elements' errors in proportion.", "Without spin–orbit coupling, which lowers free atoms of Tl, Pb, Bi and Po, the cohesive energy is too high.", "The formation energy is relative to fcc Pb, ω-Zr (lower in r²SCAN than its usual form) and F₂ molecules.", "The gap of a halide in r²SCAN is typically 25 to 35% too narrow, by our tests.", "With spin–orbit coupling a gap in r²SCAN is usually too narrow, so it needn't be nearer the real one than the gap without."], "structure": {"cell": {"a": 8.946}, "sites": [["Pb", "4a", 0, 0, 0], ["Zr", "4b", 0.5, 0.5, 0.5], ["F", "24e", 0.2746, 0, 0]], "relaxed_in": "r²SCAN", "before_relaxation": {"source": "a calculated one from the Open Quantum Materials Database", "space_group": "Fm-3m", "cell": {"a": 8.782}, "sites": [["Pb", "4a", 0, 0, 0], ["Zr", "4b", 0.5, 0.5, 0.5], ["F", "24e", 0.2706, 0, 0]]}}, "values": {"formation_energy_eV_per_atom": -3.459, "energy_above_hull_meV_per_atom": 67, "cohesive_energy_eV_per_atom": 5.18, "band_gap_eV": 5.97, "gap_is_direct": true, "least_direct_gap_eV": 5.97, "density_g_per_cm3": 3.83, "volume_Å3_per_atom": 22.37, "magnetic_order": "none", "formation_energy_with_spin_orbit_eV_per_atom": -3.409, "band_gap_with_spin_orbit_eV": 5.33, "least_direct_gap_with_spin_orbit_eV": 5.33, "dimensions_of_bonding": 3, "is_polar": false, "nearest_neighbours_Å": {"Zr–F": 2.02, "Pb–F": 2.46}, "neighbours": {"Pb": "6 F at 2.46 Å [PbF₆ octahedron]", "Zr": "6 F at 2.02 Å [ZrF₆ octahedron]", "F": "1 Zr at 2.02 Å and 1 Pb at 2.46 Å (Zr–F–Pb 180°)"}, "lowest_mixture_of_other_formulas": [{"formula": "Pb5Zr3F22", "space_group": "P2_12_12", "share_of_atoms": 0.75, "formation_energy_eV_per_atom": -3.34, "structure_is_by_analogy": true}, {"formula": "ZrF4", "space_group": "P2_1/c", "share_of_atoms": 0.25, "formation_energy_eV_per_atom": -4.045, "structure_is_from": "the Materials Project"}], "energy_above_that_mixture_meV_per_atom": 57}, "measured": ["Measured on PbZrF6 (Cmme): density 5.9 g/cm³."], "notes_on_the_results": {"notes": ["Through its 6 F, Pb shares corners with 6 Zr. Through its 6 F, Zr shares corners with 6 Pb.", "The crystal lies 67 meV per atom above another structure of this formula, one from the Materials Project in space group Cmme. That structure has a formation energy of −3.527 eV per atom and 14.1 Å³ per atom, and is listed with 16 atoms in its primitive cell. On its own mesh of k-points, that structure's gap is 5.6 eV in r²SCAN. The Materials Project or the COD lists a sample in that space group.", "The relaxed crystal is itself among the listed phases, one from OQMD.", "No moments survive from a start with parallel spins.", "The band gap is direct, at L."]}, "run_times": {"relaxation_and_ground_state": ["The learned potential PET-MAD, first guess at the structure, which DFT may not use (8 atoms): 12 s on 4 vCPUs (AMD EPYC).", "r²SCAN single point, 3 runs (8 atoms): from 5 s (4×4×4 k-mesh, spin-polarised) to 6 s (6×6×6 k-mesh) on 4 vCPUs (Intel Xeon), summing to 16 s.", "r²SCAN relaxation (8 atoms, 4×4×4 k-mesh, 4 steps): 8 s on 4 vCPUs (Intel Xeon).", "r²SCAN single point with band energies, 2 runs (8 atoms, 4×4×4 k-mesh): 5 s (bands at 12 k-points) and 7 s (bands at 32 k-points) on 4 vCPUs (Intel Xeon).", "r²SCAN+SOC single point with band energies (8 atoms, 4×4×4 k-mesh, bands at 6 k-points): 9 s on 4 vCPUs (Intel Xeon).", "r²SCAN+SOC single point with band energies (8 atoms, 4×4×4 k-mesh, with a search for the band edges over many further k-points): 6 s on 16 vCPUs (Intel Xeon).", "Together these used 5.4 vCPU-minutes."]}}